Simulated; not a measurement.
{"formula": "Co2PdTa4S12", "space_group": "C2/m", "property": "plasma frequency and Fermi velocity", "method": {"name": "r²SCAN+rVV10", "program": "The DFT code and BoltzTraP2 26.3.1", "known_error": "In our tests on 28 metals, its plasma frequencies missed the measured ones by 13% in the median and were mostly too high, most of all in the magnets Fe and FeSn, at 1.7 and 2.6 times the measured."}, "notes": ["BoltzTraP2 interpolated the bands from 11828 irreducible k-points. The sums over the Fermi surface are at 300 K, without spin–orbit coupling. The plasma frequency is Drude's, unscreened. All electrons are taken to have one mean free path λ, which isn't calculated. Correlations that make electrons heavier are left out."], "caution": "Some of these results are doubtful; see the notes after them.", "structure": {"cell": {"a": 12.504, "b": 3.305, "c": 18.763, "beta": 112.09}, "sites": [["Co", "4i", 0.2442, 0, 0.2867], ["Pd", "2a", 0, 0, 0], ["Ta", "4i", 0.2493, 0, 0.5903], ["Ta", "4i", 0.366, 0, 0.8478], ["S", "4i", 0.0242, 0, 0.8828], ["S", "4i", 0.1324, 0, 0.4444], ["S", "4i", 0.1974, 0, 0.0782], ["S", "4i", 0.1723, 0, 0.7559], ["S", "4i", 0.3863, 0, 0.4042], ["S", "4i", 0.3855, 0, 0.72]], "relaxed_in": "r²SCAN+rVV10", "starting_structure": "a calculated one from the Open Quantum Materials Database"}, "values": {"plasma_frequency_eV": 0.46, "rms_fermi_velocity_1e5_m_per_s": 2.36, "resistivity_times_mean_free_path_1e-16_ohm_m2": 608, "lowest_plasma_frequency_eV": 0.09, "highest_plasma_frequency_eV": 0.73, "resistivity_times_mean_free_path_along_best_axis_1e-16_ohm_m2": 267, "resistivity_times_mean_free_path_along_worst_axis_1e-16_ohm_m2": null}, "ground_state": {"method": "r²SCAN+rVV10", "program": "dft", "energy_above_hull_meV_per_atom": 0, "magnetic_order": "none"}, "notes_on_the_results": {"notes": ["The plasma frequency is 0.73 eV along b, 0.31 along a and 0.09 normal to the ab plane, with a root mean square of 0.46. On their own k-mesh, these sums have 0.028 states per eV and atom at the Fermi level.", "The resistivity times λ is 267 × 10⁻¹⁶ Ω m² along b, 936 along a and 8100 normal to the ab plane, with a harmonic mean of 608. A product of over 999 isn't given as a value, since it is only rough, and the k-mesh's noise can make it far too low.", "A plasma frequency under 0.2 eV may be mostly the k-mesh's noise.", "In this method it has few carriers, whose number rests on a slight overlap of the bands, so these figures are only rough.", "The remaining notes are on the crystal's structure and ground state.", "The ground state's bands, in r²SCAN+rVV10, touch or overlap only slightly, and that functional can close a real gap."]}, "run_times": {"this_property": ["r²SCAN+rVV10 single point with band energies, 28 runs (19 atoms, 144 k-points): from 19 s (bands at 62 k-points) to 1.8 min (bands at 910 k-points) on 16 vCPUs, summing to 23 min.", "BoltzTraP2, band interpolation and Boltzmann transport, 4 runs (19 atoms): from 2 s (7 bands, 62 irreducible k-points) to 20 s (8 bands, 1,496 irreducible k-points) on 4 vCPUs (AMD EPYC), summing to 30 s.", "BoltzTraP2, band interpolation and Boltzmann transport, 2 runs (19 atoms, 8 bands): 36 s (3,961 irreducible k-points) and 7.5 min (11,828 irreducible k-points) on 32 vCPUs.", "Together these used 11 vCPU-hours."]}}